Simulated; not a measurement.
{"formula": "Ni5SnSi", "space_group": "P4/mmm", "property": "Mössbauer parameters", "of": {"nucleus": "119Sn"}, "method": {"name": "r²SCAN", "program": "dft", "known_error": "In our tests its isomer shifts missed 27 measured ones by 0.12 mm/s on average, and its splittings were typically a quarter off, and too large for tin(II)."}, "notes": ["The parameters are for atoms at rest. Velocities are for the γ ray of 23.87 keV. The splitting has the sign of eQVzz, for the excited level's tabulated quadrupole moment Q of −132 mb (Stone, IAEA, INDC(NDS)-0833, 2021).", "The isomer shift is against CaSnO₃ or SnO₂, from the density at the nucleus by a straight line that is fitted to the measured shifts of 27 sites. How well it ranks similar crystals hasn't been tested.", "Spin–orbit coupling is left out, which can move the gradients at and beside Sn. In our tests it moved some heavy elements' by next to nothing, and Bi's in Bi₂Se₃ by over half."], "structure": {"cell": {"a": 3.703, "c": 6.303}, "sites": [["Ni", "1a", 0, 0, 0], ["Ni", "4i", 0, 0.5, 0.2926], ["Sn", "1c", 0.5, 0.5, 0], ["Si", "1b", 0, 0, 0.5]], "relaxed_in": "r²SCAN", "starting_structure": "a calculated one from the Alexandria database"}, "values": {"sites": {"Sn": {"isomer_shift_mm_per_s": 1.33, "quadrupole_splitting_mm_per_s": 0.17, "Vzz_1e21_V_per_m2": -2.06, "asymmetry": 0, "Vzz_axis": "along c"}}}, "ground_state": {"method": "r²SCAN", "program": "dft", "energy_above_hull_meV_per_atom": 54, "magnetic_order": "none"}, "notes_on_the_results": {"notes": ["By Löwdin's projections, Sn's valence shell holds 1.44 s and 3.10 p electrons, of which the p orbital along the axis of Vzz holds 1.06 electrons, and the two across it 1.02 each on average. These counts move charge from anions to cations, so they compare only between sites with like neighbours, and to about 0.03 electron. In our tests an imbalance of under 0.2 electron followed the gradient poorly. In a few test crystals an s electron was worth about +3.6 mm/s of shift, and a p electron −0.4."]}, "run_times": {"this_property": ["r²SCAN single point with electric field gradients (7 atoms, 4,356 k-points): 15 s on 16 vCPUs (AMD EPYC).", "r²SCAN single point with electric field gradients (7 atoms, 2,016 k-points): 30 s on 4 vCPUs (AMD EPYC).", "r²SCAN single point (7 atoms, 980 k-points): 25 s on 4 vCPUs (AMD EPYC).", "Together these used 7.7 vCPU-minutes."]}}